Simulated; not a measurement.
{"formula": "KCr3S3", "space_group": "P6_3/m", "property": "relaxed structure and formation energy", "method": {"name": "r²SCAN", "program": "dft", "known_error": "On compounds other than oxides and halides in our tests, it missed measured formation enthalpies by 0.06 eV per atom and volumes by 1.6% on average. Its competing phases and elements may have used any of our builds. Put on one zero, their energies agreed within 0.13 meV per atom in nine of ten, but about one magnetic run in fifty ended in another state."}, "notes": ["A learned potential took the relaxation's first steps, and DFT finished it. No distortion of lower symmetry was looked for, except any that an order of spins or orbitals brings, so the crystal may be unstable against one.", "The hull is built from a list of measured and predicted phases of these elements, in the same method. Most of those were relaxed by a learned potential and then loosely by DFT, which in a few left the potential's cell as it was.", "In our tests the cohesive energies of 22 transition metals missed by 0.4 eV per atom on average, and a compound carries its elements' errors in proportion.", "The formation energy is relative to bcc K, antiferromagnetic bcc Cr and orthorhombic S₈.", "Our list of phases has no other structure of this formula, so none was compared.", "r²SCAN can choose the wrong magnetic order, or give one to a crystal that really has none.", "r²SCAN puts the magnetic metals Cr, Fe and Co too low in energy beside many of their compounds, so this crystal's energy above the hull may be too high."], "caution": "Some of these results are doubtful; see the notes after them.", "structure": {"cell": {"a": 8.765, "c": 4.37}, "sites": [["K", "2c", "1/3", "2/3", 0.25], ["Cr", "6h", 0.0349, 0.2108, 0.25], ["S", "6h", 0.3399, 0.2823, 0.25]], "relaxed_in": "r²SCAN", "before_relaxation": {"source": "a guess, made by putting other elements into another crystal's structure, and relaxing or resizing it with learned potentials", "space_group": "P6_3/m", "cell": {"a": 8.697, "c": 4.033}, "sites": [["K", "2c", "1/3", "2/3", 0.25], ["Cr", "6h", 0.0323, 0.1741, 0.25], ["S", "6h", 0.3394, 0.2755, 0.25]]}}, "values": {"formation_energy_eV_per_atom": -0.978, "energy_above_hull_meV_per_atom": 9, "cohesive_energy_eV_per_atom": 3.86, "band_gap_eV": 1.01, "gap_is_direct": true, "least_direct_gap_eV": 1.01, "density_g_per_cm3": 3.33, "volume_Å3_per_atom": 20.76, "magnetic_order": "antiferromagnetic", "kind_of_order_is_decided_in_this_method": true, "net_moment_μB_per_formula_unit": 0.0, "dimensions_of_bonding": 3, "is_polar": false, "nearest_neighbours_Å": {"Cr–S": 2.41, "K–S": 3.4}, "neighbours": {"K": "9 S (3 at 3.40 and 6 at 3.45 Å)", "Cr": "4 S (1 at 2.41 and 3 at 2.42 Å) and 6 Cr (4 at 2.78 and 2 at 2.97 Å)", "S": "4 Cr (1 at 2.41 and 3 at 2.42 Å) and 3 K (1 at 3.40 and 2 at 3.45 Å)"}, "shortest_distances_of_other_pairs_Å": {"K–Cr": 3.52}, "lowest_mixture_of_other_formulas": [{"formula": "KCr3S5", "space_group": "C2/m", "share_of_atoms": 0.429, "formation_energy_eV_per_atom": -1.182, "structure_is_from": "the Materials Project"}, {"formula": "KCrS2", "space_group": "R-3m", "share_of_atoms": 0.381, "formation_energy_eV_per_atom": -1.262, "structure_is_from": "the Materials Project"}, {"formula": "Cr", "share_of_atoms": 0.191}], "energy_above_that_mixture_meV_per_atom": 9}, "notes_on_the_results": {"notes": ["Through its 4 S, Cr shares edges with 4 Cr, and corners with 4 Cr (Cr–S–Cr 76 to 129°). That count leaves out K.", "The band gap is direct, at M.", "Without a U, the gap in r²SCAN of a compound with moments on an open d shell can be several times too narrow."]}, "run_times": {"relaxation_and_ground_state": ["The learned potential PET-OMat, first guess at the structure, which DFT may not use (14 atoms): 10 s on 4 vCPUs (AMD EPYC).", "r²SCAN single point, 15 runs (14 atoms): from 12 s (144 k-points, light settings) to 43 s (144 k-points, spin-polarised, light settings) on 4 vCPUs, summing to 6.5 min.", "r²SCAN single point, 21 runs: from 9 s (14 atoms, 144 k-points, light settings) to 73 s (14 atoms, 144 k-points, spin-polarised, light settings) on 16 vCPUs (Intel Xeon), summing to 10 min.", "r²SCAN relaxation, 13 runs (spin-polarised): from 18 s (14 atoms, 225 k-points, 6 steps) to 3.1 min (14 atoms, 112 k-points, 19 steps) on 16 vCPUs (Intel Xeon), summing to 14 min.", "r²SCAN single point, 7 runs (spin-polarised, light settings): from 84 s (14 atoms, 144 k-points) to 10 min (28 atoms, 72 k-points) on 16 vCPUs (Intel Xeon), summing to 27 min.", "r²SCAN single point with band energies, 2 runs (14 atoms, 225 k-points, spin-polarised): 34 s (bands at 36 k-points) and 40 s (bands at 58 k-points) on 16 vCPUs (Intel Xeon).", "Together these used 14 vCPU-hours."]}}